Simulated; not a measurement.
{"formula": "Mg2NbIr2", "space_group": "Cmmm", "property": "optical response and colour of a metal", "method": {"name": "r²SCAN", "program": "dft", "known_error": "In our tests on 21 metals, its reflectance near 633 nm missed the measured one by 4 percentage points in the median, but by 19 to 28 in copper, TiN and AuAl₂, and in an earlier test by 38 in VN."}, "notes": ["The spectrum is that of independent particles, without local fields or spin–orbit coupling. The free electrons' damping isn't calculated, but taken as 0.1 eV. The transitions between bands are smeared by 0.1 eV, and their lifetimes, which would smooth peaks and dips, are left out.", "A reflectance is a flat surface's at normal incidence, and the colour is that of its mirror reflection in daylight. They and ε are means over polarisations. The film is free-standing and has that mean ε, and the sunlight is AM1.5G. The sphere is far smaller than the wavelength, and a value for a range is a mean over photon energy.", "The lowest plasmon is taken as the first energy at which ε₁ rises through zero with an ε₂ under 2, or under 5 if that zero is sharp. The strongest peak of energy loss can lie far higher. Over 8 eV ε₁ often grazes zero, so the plasmon can be many eV wide, and another zero could have counted. Its energy hasn't been tested against measurement."], "structure": {"cell": {"a": 3.013, "b": 19.56, "c": 2.989}, "sites": [["Mg", "4i", 0, 0.1748, 0], ["Nb", "2a", 0, 0, 0], ["Ir", "4j", 0, 0.4124, 0.5]], "relaxed_in": "r²SCAN", "starting_structure": "a calculated one from the Alexandria database"}, "values": {"unscreened_plasma_energy_of_free_electrons_eV": 5.16, "least_unscreened_plasma_energy_over_polarisations_eV": 4.88, "polarisation_of_plasmon_and_onset": "along b", "lowest_plasmon_eV": 11.61, "interband_onset_eV": null, "reflectance_percent": {"450 nm": 60, "550 nm": 60, "633 nm": 60, "650 nm": 60}, "permittivity_at_633_nm": {"ε1": 2.8, "ε2": 26}, "interband_ε2": {"0.5 eV": 32, "0.75 eV": 26, "1 eV": 22, "1.25 eV": 26, "1.5 eV": 22, "2 eV": 25, "3 eV": 16, "5 eV": 11}, "colour_CIELAB": {"L*": 82, "a*": 0, "b*": 0, "C*": 1}, "sunlight_absorbed_by_an_opaque_piece_percent": 40, "daylight_through_a_10_nm_film_percent": 17, "width_of_hyperbolic_range_eV": 0.0, "absorption_of_a_small_sphere_in_water_um2_per_um3": {"400 to 700 nm": 13, "700 to 1350 nm": 5.0}, "mean_interband_ε2_from_800_to_2500_nm": 25}, "ground_state": {"method": "r²SCAN", "program": "dft", "energy_above_hull_meV_per_atom": 66, "magnetic_order": "none"}, "notes_on_the_results": {"notes": ["The free electrons' plasma energy is 5.16 eV (4.9 along a, 5.5 along b and 5.1 along c). The plasmon is given for light polarised along b, where the crystal conducts best. That polarisation's ε₁ first rises through zero at 3.61 eV, but with an ε₂ of 7.6 that is too damped to count as a plasmon. The lowest zero that is sharp, or has little loss, is the plasmon at 11.61 eV.", "For light polarised along b, the ε₂ of the transitions between bands is already over 1 at 0.3 eV, the lowest energy that is looked at, so no onset is given. A clear window, in which it stays under 1 just above the plasmon, is looked for only where the plasmon lies under 5 eV.", "At 633 nm, by axis, ε is 14 + 28i along a, −14 + 20i along b and 9.1 + 29i along c. Depending on the polarisation, it reflects 55% along a, 70% along b and 56% along c, a contrast of 15 points.", "The absorption of a small sphere of it in water has no strong, clear peak between 0.5 and 5 eV, but rises to 50 μm² per μm³ by 5 eV. The sphere's plasmon needs ε₁ near −3.5 and a small ε₂.", "From 1.06 eV to 2.43 eV, ε₁ is negative for one polarisation and positive for another, and that is the widest of several such stretches. But to count as hyperbolic it has to be larger in size than ε₂ in both, and no such range is 0.05 eV wide. Within that stretch it comes nearest at 1.84 eV, where ε is 17 + 27i along a, −16 + 25i along b and 13 + 28i along c."]}, "run_times": {"this_property": ["r²SCAN single point with independent-particle optics (5 atoms, 720 k-points, 360-point k-mesh for the optics, 77 bands, k·p interpolation between the k-points): 42 s on 4 vCPUs (AMD EPYC)."]}}